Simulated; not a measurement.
{"material": "R-3m Bi₃Se₄(0001) on Fddd TiGe₂(010)", "family": "joints between two conductors", "design": {"substrate": "TiGe2", "film": "Bi3Se4", "fit": 1}, "method": "One abrupt interface between two stoichiometric slabs in vacuum, at 0 K, with the film strained to the substrate. Indices are on the axes of each space group's standard setting. Each crystal was relaxed beforehand in r²SCAN+rVV10 in VASP. The learned potential PET-MAD ranked its faces and endings, and with D3 chose the arrangement, and but for magnetic metals and some other magnets set the film's thinning and inner displacements and each slab's far face, which DFT holds as they are. r²SCAN+rVV10 in our DFT code (PAW, 480 eV, dipole correction) relaxed up to 6 Å on each side of the interface, and the same atoms of each slab alone, for up to three pairs of endings. The values are those of the pair with the highest work of separation less the cost of its two cuts, which is the potential's less what the bare slabs gain in DFT.", "check_against_measurements": {"summary": "The works were compared with published values for 30 pairs. The 6 pairs of solid elements, whose values rest on estimated surface energies, were 0.27 J/m² off (root mean square), but the 24 of a metal on a carbide, nitride or boride, mostly measured as liquid drops and then raised by 28% (the median by which the solid metals' calculated surface energies exceed their liquids' measured surface tensions), were 1.3 J/m² too high on average, and their differences hardly beat predicting none (1.15 against 1.26 J/m²). The work functions of 41 faces, nearly all of elements, were 0.31 eV off, and 0.11 eV too low on average. Works between other compounds, and the distance, are unchecked. About a fifth of the library was added after this comparison: most of its magnets, ordered alloys and semimetals, every crystal of over 24 atoms, and those with Pr, Nd or a noble gas.", "properties": {"work of separation": {"bar": "missed, with an error in a change of 1.18 J/m², against a bar of 0.45 and 1.44 for predicting no change", "least_change_taken_as_resolved": "1.45 J/m²"}, "contact potential": {"bar": "missed, with an error in a change of 0.41 eV, against a bar of 0.30 and 0.82 for predicting no change", "least_change_taken_as_resolved": "0.45 eV"}}}, "warnings": ["Nothing tests how far the two crystals would react in time, or whether this interface could be grown. Other faces, endings or oxygen contents can give very different values."], "caution": "Some of these results are doubtful; see the notes after them.", "substrate": {"formula": "TiGe2", "space_group": "Fddd", "lattice_lengths_A": [5.016, 8.589, 8.74], "face": "(010)", "cells_in_the_ending": 1, "outer_planes_before_relaxing": "Ge, Ti at 0.7 Å, Ge at 1.4 Å, Ge at 2.1 Å", "on_the_relaxed_bare_face": "each element's outermost atom lies at a depth of 0.0 Å for Ge and 0.7 Å for Ti", "bare_work_function_eV": 4.67}, "film": {"formula": "Bi3Se4", "space_group": "R-3m", "lattice_lengths_A": [4.327, 4.327, 37.874], "face": "(0001)", "cells_in_the_ending": 1, "outer_planes_before_relaxing": "Se, Bi at 1.4 Å", "on_the_relaxed_bare_face": "each element's outermost atom lies at a depth of 0.0 Å for Se and 1.4 Å for Bi", "note": "The lattice lengths are the unstrained crystal's, and the bare levels the strained film's.", "bare_work_function_eV": 4.77}, "fit": "4 cells of Bi₃Se₄(0001) on 3 of TiGe₂(010), with [11-20] along [30-1], in 65.8 Å² and 82 atoms; the film is strained by +1.0% and +0.4% in the plane and −1.1% along its normal", "values": {"work_of_separation_J_per_m2": 0.99, "shortest_distance_across_A": 2.65, "contact_potential_eV": 0.1}, "standard_errors": {}, "definitions": {"work_of_separation_J_per_m2": "The energy to part the interface into two relaxed slabs, with the film still strained.", "shortest_distance_across_A": "The shortest distance between an atom of the substrate and one of the film.", "contact_potential_eV": "The film's work function less the substrate's, on the bare faces that join."}, "search": ["the learned potential PET-MAD, with D3's dispersion, relaxed 32 placings, and has a work of separation of 1.17 J/m² for this one", "TiGe₂ ends, before relaxing and in one cell of its face, in Ge, Ti at 0.7 Å, Ge at 1.4 Å, Ge at 2.1 Å", "Bi₃Se₄ ends, before relaxing and in one cell of its face, in Se, Bi at 1.4 Å"], "other_endings": [], "bonding": "shortest distance across 2.65 Å (Se–Ge, the film's atom first); contacts within 1.17 times their covalent radii and 0.7 Å of both atoms' shortest: Se–Ge 1.5 per nm² at 2.65 Å, Se–Ti 6.1 per nm² at 2.65–2.76 Å, Bi–Ge 6.1 per nm² at 2.81–2.89 Å, Bi–Ti 3.0 per nm² at 3.21–3.31 Å", "structure": {"cell_A": [[7.523, 4.37, 0.0], [-7.523, 4.37, 0.0], [0.0, 0.0, 38.4]], "symbols": "Ge Ti Ge Ge Ti Ge Ge Ti Ge Ge Ti Ge Ge Ti Ge Ge Ti Ge Ge Ti Ge Ge Ti Ge Ge Ti Ge Ge Ti Ge Ge Ti Ge Ge Ti Ge Ge Ti Ge Ge Ti Ge Ge Ti Ge Ge Ti Ge Ge Ti Ge Ge Ti Ge Se Bi Se Bi Se Bi Se Se Bi Se Bi Se Bi Se Se Bi Se Bi Se Bi Se Se Bi Se Bi Se Bi Se", "substrate_atoms": 54, "positions_from_the_learned_potential_A": [[1.27, 6.56, 7.44], [-2.5, 4.37, 8.15], [-1.24, 6.55, 8.65], [0.0, 4.36, 9.26], [1.25, 6.55, 10.21], [-2.51, 4.37, 10.88], [-1.26, 6.56, 11.52], [-0.0, 4.37, 12.24], [1.25, 6.55, 12.98], [-2.51, 4.37, 13.71], [-1.25, 6.55, 14.44], [-0.0, 4.37, 15.13], [1.23, 6.57, 15.82], [-2.53, 4.35, 16.55], [3.73, 6.57, 17.24], [0.1, 4.35, 17.93], [1.21, 6.58, 18.68], [-2.18, 4.51, 19.25], [-3.75, 6.56, 7.44], [-7.52, 4.37, 8.15], [1.26, 2.18, 8.65], [-5.01, 4.36, 9.26], [-3.76, 6.55, 10.21], [-7.52, 4.37, 10.88], [1.25, 2.19, 11.52], [-5.02, 4.37, 12.24], [-3.76, 6.55, 12.98], [0.0, 0.0, 13.71], [1.25, 2.19, 14.43], [-5.02, 4.37, 15.07], [-3.75, 6.54, 15.81], [0.01, 0.03, 16.55], [-1.26, 6.52, 17.42], [-5.02, 4.37, 17.87], [-3.74, 6.55, 18.68], [-0.45, 8.44, 19.27], [-1.24, 2.19, 7.44], [2.51, 4.37, 8.15], [-3.75, 2.18, 8.65], [5.02, 4.36, 9.26], [-1.25, 2.18, 10.21], [2.51, 4.37, 10.88], [3.76, 6.56, 11.52], [5.02, 4.37, 12.24], [-1.25, 2.18, 12.98], [2.51, 4.37, 13.71], [3.76, 6.56, 14.41], [5.03, 4.37, 15.1], [-1.25, 2.19, 15.8], [2.5, 4.37, 16.53], [1.29, 2.18, 17.29], [4.93, 4.36, 17.79], [-1.27, 2.16, 18.58], [2.64, 4.48, 19.4], [0.8, 5.29, 30.96], [-0.45, 7.47, 29.59], [-1.7, 5.29, 27.62], [4.58, 3.11, 26.01], [-0.48, 7.48, 24.54], [-1.77, 4.81, 22.02], [4.32, 2.63, 21.26], [-2.96, 3.1, 30.96], [-4.21, 5.29, 29.59], [2.06, 7.48, 27.62], [0.82, 0.93, 26.01], [-4.19, 5.28, 24.51], [-5.05, 4.28, 20.7], [0.48, 2.14, 20.59], [4.56, 3.1, 30.96], [3.31, 5.29, 29.59], [2.06, 3.11, 27.62], [0.82, 5.3, 26.01], [3.36, 5.32, 24.46], [1.86, 4.0, 22.19], [0.5, 6.24, 21.32], [0.8, 0.92, 30.96], [-0.45, 3.1, 29.59], [5.82, 5.29, 27.62], [-2.94, 3.11, 26.01], [-0.44, 3.09, 24.48], [6.16, 4.7, 21.92], [-3.21, 1.88, 20.44]], "relaxed_positions_A": [[1.27, 6.56, 7.44], [-2.5, 4.37, 8.15], [-1.24, 6.55, 8.65], [0.0, 4.36, 9.26], [1.25, 6.55, 10.21], [-2.51, 4.37, 10.88], [-1.26, 6.56, 11.52], [-0.0, 4.37, 12.24], [1.25, 6.55, 12.98], [-2.51, 4.37, 13.71], [-1.26, 6.55, 14.43], [0.0, 4.38, 15.14], [1.26, 6.56, 15.84], [-2.54, 4.37, 16.61], [3.74, 6.58, 17.27], [0.05, 4.35, 17.95], [1.2, 6.6, 18.66], [-2.15, 4.54, 19.36], [-3.75, 6.56, 7.44], [-7.52, 4.37, 8.15], [1.26, 2.18, 8.65], [-5.01, 4.36, 9.26], [-3.76, 6.55, 10.21], [-7.52, 4.37, 10.88], [1.25, 2.19, 11.52], [-5.02, 4.37, 12.24], [-3.76, 6.55, 12.98], [0.0, 0.0, 13.71], [1.25, 2.19, 14.46], [-5.01, 4.37, 15.1], [-3.78, 6.55, 15.83], [0.02, 0.01, 16.6], [-1.26, 6.53, 17.38], [-5.02, 4.38, 17.93], [-3.72, 6.54, 18.67], [-0.5, 8.39, 19.34], [-1.24, 2.19, 7.44], [2.51, 4.37, 8.15], [-3.75, 2.18, 8.65], [5.02, 4.36, 9.26], [-1.25, 2.18, 10.21], [2.51, 4.37, 10.88], [3.76, 6.56, 11.52], [5.02, 4.37, 12.24], [-1.25, 2.18, 12.98], [2.51, 4.37, 13.71], [3.76, 6.56, 14.44], [5.02, 4.37, 15.12], [-1.25, 2.19, 15.84], [2.5, 4.38, 16.63], [1.27, 2.18, 17.33], [4.96, 4.37, 17.86], [-1.26, 2.16, 18.63], [2.62, 4.49, 19.47], [0.83, 5.24, 31.02], [-0.41, 7.43, 29.65], [-1.66, 5.25, 27.68], [4.62, 3.07, 26.07], [-0.45, 7.44, 24.57], [-1.7, 4.86, 22.12], [4.34, 2.65, 21.29], [-2.93, 3.06, 31.02], [-4.18, 5.25, 29.65], [2.1, 7.44, 27.68], [0.85, 0.88, 26.07], [-4.16, 5.24, 24.55], [-5.09, 4.34, 20.74], [0.45, 2.15, 20.66], [4.6, 3.06, 31.02], [3.35, 5.25, 29.65], [2.1, 3.07, 27.68], [0.85, 5.25, 26.07], [3.4, 5.29, 24.54], [1.93, 3.98, 22.22], [0.57, 6.24, 21.32], [0.83, 0.87, 31.02], [-0.41, 3.06, 29.65], [5.86, 5.25, 27.68], [-2.91, 3.07, 26.07], [-0.4, 3.04, 24.56], [6.13, 4.78, 21.98], [-3.25, 1.94, 20.43]], "largest_force_eV_per_A": 0.037}, "notes_on_the_results": {"warnings": ["The joined cell has rearranged, moving an atom of Bi in Bi₃Se₄ by 2.2 Å, and another search could end elsewhere."]}, "run_times": ["structure search with the learned potential PET-MAD and D3 (82 atoms): 172 s on 16 vCPUs (AMD EPYC).", "r²SCAN+rVV10 relaxation of a slab in our DFT code, 3 runs (28 to 82 atoms): 53 to 95 s each on 16 vCPUs (Intel Xeon).", "r²SCAN+rVV10 single point of a slab in our DFT code, 3 runs (28 to 82 atoms): 21 to 101 s each on 16 vCPUs (Intel Xeon)."]}